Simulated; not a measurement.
{"formula": "Ru2MnGe", "space_group": "Fm-3m", "property": "relaxed structure and ground state", "method": {"name": "PBEsol", "program": "VASP 6.6.1", "in_general": "The crystal is relaxed with density functional theory in VASP, a plane-wave PAW code, using PBEsol, a GGA functional, with spin. DFT starts from a learned potential's guess (PET-MAD or PET-OMat) where that lies near the starting structure, and from the starting structure too where the guess goes far. A few collinear magnetic orders are tried wherever a moment survives, and the relaxation keeps the starting symmetry unless such an order lowers it. All this is at 0 K, for perfectly ordered crystals, without zero-point energy, spin–orbit coupling, a Hubbard U or long-range dispersion forces. VASP gives the energies, forces and stresses, and our own optimiser moves the atoms and the cell, with the stress corrected for the finite cutoff."}, "values": {"volume_Å3_per_atom": 13.03, "density_g_per_cm3": 10.51, "formation_energy_eV_per_atom": -0.231, "band_gap_eV": 0.0, "magnetic_order": "antiferromagnetic", "net_spin_moment_μB_per_formula_unit": 0.0, "largest_atomic_spin_moment_μB": 2.92}, "structure": {"cell": {"a": 5.929}, "sites": [["Ru", "8c", 0.25, 0.25, 0.25], ["Mn", "4a", 0, 0, 0], ["Ge", "4b", 0.5, 0.5, 0.5]], "relaxed_in": "PBEsol", "starting_structure": "a calculated one from the Materials Cloud three-dimensional crystals database, as copied in the data set Massive Atomic Diversity", "before_relaxation": {"space_group": "Fm-3m", "cell": {"a": 5.924}, "sites": [["Ru", "8c", 0.25, 0.25, 0.25], ["Mn", "4a", 0, 0, 0], ["Ge", "4b", 0.5, 0.5, 0.5]]}}, "notes_on_the_results": {"notes": ["Relaxed Ru₂MnGe: space group Fm-3m, 4 atoms in the primitive cell, 13.03 Å³ per atom, 10.51 g/cm³", "Neighbours: Ru has 4 Mn at 2.57 Å, 4 Ge at 2.57 Å and 6 Ru at 2.96 Å. Mn has 8 Ru at 2.57 Å and 6 Ge at 2.96 Å. Ge has 8 Ru at 2.57 Å and 6 Mn at 2.96 Å.", "Formation energy: −0.231 eV per atom, from hcp Ru (space group P6_3/mmc), α-Mn (space group I-43m, taken as ferrimagnetic, unlike the real metal) and Ge (space group Fd-3m).", "Magnetism: antiferromagnetic, with no net moment. Spins are opposed in half of the Mn–Mn pairs at 4.19 Å and in all at 5.93 Å. The spins form alternating (111) layers, 3.4 Å apart. The moments within atomic spheres, whose radii are about 0.4 of each atom's shortest bond and so grow with it, are Ru ±0.07, Mn ±2.92 μB.", "This is the lowest state found from five collinear starts. On the structure relaxed from parallel spins, rougher runs with fewer k-points give the states these energies in meV per Mn, by the share of Mn–Mn pairs that are opposed: this order (half at 4.19 Å and all at 5.93 Å), −34; parallel, 0; 2/3 at 4.19 Å and none at 5.93 Å, +51; 2/3 at 4.19 Å and 1/3 at 5.93 Å, +68. With each relaxed and with the full k-points, this state lies 31 meV per Mn below parallel spins. The list leaves out the state without moments, which lies at +1020.", "Band gap (PBEsol): none, so it is a metal. The density of states at the Fermi level, averaged over about 0.1 eV, is 0.64 per eV per atom."]}, "run_times": {"this_calculation": ["VASP, PBEsol single point, 8 runs: from 9 s (4 atoms, 432 k-points, light settings) to 2.2 min (8 atoms, 500 k-points, spin-polarised) on 16 vCPUs, summing to 7.8 min.", "VASP, PBEsol single point (16 atoms, 128 k-points, spin-polarised, light settings): 2.7 min on 32 vCPUs (AMD EPYC).", "The learned potential PET-OMat, finite-difference Hessian to precondition DFT's relaxation, 4 runs: from 10 s (4 atoms) to 13 s (8 atoms) on 4 vCPUs (AMD EPYC), summing to 44 s.", "VASP, PBEsol relaxation, 4 runs (spin-polarised): from 63 s (4 atoms, 7×7×7 k-mesh, 3 steps) to 6.1 min (8 atoms, 500 k-points, 3 steps) on 16 vCPUs, summing to 13 min.", "VASP, PBEsol single point with band energies (8 atoms, 500 k-points, bands at 150 k-points, spin-polarised): 6.3 min on 16 vCPUs (AMD EPYC).", "Together these used 8.8 vCPU-hours."]}}